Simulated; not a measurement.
{"formula": "MgHfIr2", "space_group": "Fm-3m", "property": "Bader charges", "method": {"name": "r²SCAN, with Bader's analysis of the density", "program": "our DFT code", "known_error": "In our tests on over 100 crystals, our DFT code's and VASP's mean charges of an element differed by 0.01 e in the median, and by about 0.3 e at most, in perchlorates, where our DFT code's match a calculation with all the electrons."}, "notes": ["A Bader charge is not an oxidation state: in a salt it's usually smaller, and in an alloy it also counts how the atoms share the space.", "Our own script averages the atoms' charges, and gives any maximum of the density on a bond between two like atoms of a non-metal or metalloid to those atoms.", "Electrons between the atoms, as in an electride, count as an atom's unless the density has a maximum there.", "The values leave out spin–orbit coupling."], "values": {"mean_charges_e": {"Mg": 1.62, "Hf": 1.82, "Ir": -1.72}, "mean_basin_volumes_Å3": {"Mg": 4.9, "Hf": 11.8, "Ir": 23.6}}, "structure": {"cell": {"a": 6.347}, "sites": [["Mg", "4a", 0, 0, 0], ["Hf", "4b", 0.5, 0.5, 0.5], ["Ir", "8c", 0.25, 0.25, 0.25]], "relaxed_in": "r²SCAN", "starting_structure": "a calculated one from the Materials Project"}, "ground_state": {"method": "r²SCAN", "program": "our DFT code", "energy_above_hull_meV_per_atom": 0, "magnetic_order": "none"}, "run_times": {"this_property": ["Our DFT code, r²SCAN single point with Bader charges (4 atoms, 15×15×15 k-mesh): 10 s on 4 vCPUs (AMD EPYC)."]}}